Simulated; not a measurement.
{"material": "amorphous Si₅₅Ca₂₇Zr₁₈ oxide", "family": "silicate glasses and oxynitrides", "design": {"base": "Si", "second": "Zr", "second_percent": 18, "third": "Ca", "third_percent": 27, "fourth": null, "fourth_percent": 0, "nitrogen": 0}, "nominal_atomic_percent": {"Ca": 9.89, "O": 63.37, "Si": 20.15, "Zr": 6.59}, "method": "One cell of this glass, which learned potentials quenched from the melt and DFT then relaxed. One cell's values scatter about the glass's. Springs kept the hot anions from pairing. So fast a quench leaves more disorder than a real glass has, and the composition may really crystallise or unmix. VASP then calculated the cells in r²SCAN+rVV10 at one k-point, without spin. A cell counts as relaxed if no force is over 0.15 eV/Å. A learned potential proposes how the ions follow a strain or a field, and directions in which it slides are pinned. That can leave one cell's modulus a fifth too high. The moduli are Voigt's averages, an upper bound. Neighbours are counted within 1.32 times the cation's usual distance to its three nearest anions, and their means are over the cations. The mean bond length averages each kind of bond's median. The formation energy is from the elements' crystals and molecules, whose runs had their own cutoff and k-meshes, with no correction. The electrons' responses are plain r²SCAN's. The spectrum is of independent electrons on a finer mesh, with the empty bands raised by HSE06's shift. Tauc's line is fitted where α is 30,000 to 200,000 per cm, and no gap is given where it ends well below the cells' lowest transitions. The index is at 633 nm, from ε∞ in a finite field, with that spectrum's dispersion.", "check_against_measurements": {"summary": "Against measurements on dense films and bulk glasses of oxides and oxynitrides, this method's mean error, and its root-mean-square error in a change, were: density 1% low and 5% (45 cases); Young's modulus 18% low and 21% (29 cases); index 1% high and 3% (34 cases); dielectric constant κ 3% low and 37% (76 cases); Tauc gap 13% low and 23% (31 cases, and 1 with no value). Over amorphous materials of all sorts, they were 1% high and 2% for 50 bond lengths, and 1% high and 13% for 53 coordination numbers. No formation energy or thermal conductivity was compared.", "properties": {"density": {"bar": "met", "least_change_taken_as_resolved": "12%"}, "Young's modulus": {"bar": "missed, with an error in a change of 21% (23% among films), against a bar of 11% and 64% for predicting no change", "least_change_taken_as_resolved": "26%"}, "refractive index": {"bar": "missed, with an error in a change of 4.1% among films, against a bar of 3.5% and 19% for predicting no change", "least_change_taken_as_resolved": "7%"}, "dielectric constant κ": {"bar": "missed, with an error in a change of 37% (45% among films), against a bar of 15% and 90% for predicting no change", "least_change_taken_as_resolved": "57%"}, "Tauc gap": {"bar": "missed, with an error in a change of 23%, against a bar of 9% and 39% for predicting no change", "least_change_taken_as_resolved": "26%"}, "mean bond length": {"bar": "missed, with an error in a change of 2.7% among films, against a bar of 2% and 22% for predicting no change", "least_change_taken_as_resolved": "4%"}, "mean coordination number": {"bar": "missed, with an error in a change of 13% (15% among films), against a bar of 10% and 69% for predicting no change", "least_change_taken_as_resolved": "17%"}}}, "atoms_in_the_cell": {"Ca": 10, "O": 64, "Si": 21, "Zr": 6}, "density_g_per_cm3": 3.173, "youngs_modulus_gpa": 87.146, "mean_coordination": 4.946, "mean_bond_length_angstrom": 1.993, "formation_energy_ev_per_atom": -3.205, "static_dielectric_constant": 9.9, "refractive_index": 1.7, "tauc_gap_ev": 5.483, "bulk_modulus_gpa": 67.842, "shear_modulus_gpa": 33.885, "electronic_dielectric_constant": 2.836, "hse06_gap_between_levels_at_gamma_ev": 5.919, "failures": [], "structure_from_the_learned_potential": {"cubic_cell_side_angstrom": 11.079, "positions_angstrom": {"Ca": [[10.178, 4.902, 4.261], [10.257, 8.853, 2.954], [2.548, 6.76, 3.278], [4.169, 9.376, 5.483], [6.903, 6.39, 4.032], [5.762, 5.876, 9.327], [6.752, 2.686, 10.442], [4.959, 9.269, 9.245], [10.769, 1.379, 9.459], [3.707, 2.985, 8.058]], "O": [[1.303, 4.943, 4.142], [5.7, 0.021, 5.048], [10.614, 4.698, 1.886], [5.995, 7.634, 7.978], [6.071, 3.729, 8.404], [6.001, 8.601, 0.127], [3.139, 1.929, 0.161], [8.498, 7.842, 7.011], [7.96, 8.289, 1.95], [0.88, 10.316, 8.964], [3.929, 5.832, 7.598], [3.158, 4.348, 9.782], [3.605, 5.262, 5.087], [7.774, 6.629, 10.148], [10.113, 2.305, 5.007], [7.895, 3.207, 6.507], [0.528, 10.878, 3.929], [9.636, 1.303, 2.199], [5.571, 4.584, 0.136], [9.877, 6.611, 0.285], [5.518, 9.151, 2.608], [6.761, 9.724, 6.703], [1.157, 5.427, 7.786], [9.117, 7.044, 4.478], [8.982, 4.162, 10.477], [9.934, 8.747, 9.677], [6.311, 2.171, 3.533], [0.52, 7.138, 2.238], [3.227, 9.696, 7.589], [3.15, 2.916, 4.047], [1.22, 5.645, 11.073], [10.39, 4.036, 6.766], [8.054, 4.37, 3.767], [6.074, 5.11, 6.129], [2.32, 8.86, 4.096], [1.226, 0.254, 6.656], [7.396, 10.901, 1.744], [3.391, 10.38, 10.759], [1.038, 2.963, 8.657], [9.859, 1.509, 7.43], [5.214, 1.02, 9.819], [7.56, 9.541, 4.135], [10.096, 9.331, 5.397], [7.474, 9.334, 9.164], [5.016, 7.302, 5.29], [5.716, 4.52, 2.818], [5.175, 6.666, 1.884], [0.951, 7.63, 8.749], [3.431, 8.361, 1.323], [10.807, 7.025, 6.422], [1.969, 10.433, 1.934], [9.878, 5.97, 8.773], [9.598, 9.988, 0.858], [8.438, 0.412, 5.548], [7.615, 3.138, 1.48], [8.82, 1.306, 10.903], [3.949, 7.304, 9.972], [3.317, 4.777, 1.637], [0.393, 2.66, 0.252], [1.256, 8.812, 11.034], [3.269, 0.178, 4.16], [5.18, 2.642, 6.24], [2.012, 3.497, 6.321], [2.823, 0.91, 8.784]], "Si": [[2.037, 10.375, 3.592], [9.429, 2.693, 6.431], [8.877, 0.328, 1.158], [0.409, 8.928, 9.664], [4.644, 5.989, 6.136], [7.181, 10.569, 5.38], [0.094, 6.057, 1.144], [7.252, 8.571, 7.733], [9.109, 5.725, 10.184], [7.108, 9.526, 2.58], [7.009, 3.493, 2.924], [2.462, 4.117, 4.834], [0.814, 3.848, 7.39], [3.699, 0.835, 10.221], [11.066, 6.557, 7.911], [4.922, 5.056, 1.497], [5.057, 8.192, 1.351], [6.369, 3.63, 6.822], [2.48, 9.529, 0.736], [9.555, 7.876, 5.782], [2.092, 10.777, 7.88]], "Zr": [[8.247, 8.541, 10.875], [9.676, 3.023, 1.114], [4.678, 1.682, 4.476], [2.148, 3.658, 0.295], [10.529, 0.317, 5.562], [2.627, 6.196, 9.306]]}}, "structure_relaxed_by_dft": {"cubic_cell_side_angstrom": 11.026, "positions_angstrom": {"Ca": [[10.175, 4.821, 4.215], [10.247, 8.733, 2.989], [2.635, 6.585, 3.353], [4.236, 9.168, 5.632], [6.887, 6.368, 3.733], [5.829, 5.907, 9.174], [6.766, 2.61, 10.242], [4.928, 9.369, 9.211], [10.528, 1.367, 9.456], [3.967, 2.941, 8.11]], "O": [[1.313, 4.864, 4.378], [5.732, 0.016, 5.408], [10.768, 4.631, 1.859], [5.758, 8.421, 7.35], [6.259, 3.8, 8.284], [5.973, 8.616, 0.182], [2.999, 1.991, 0.111], [8.285, 7.751, 6.98], [7.808, 8.122, 2.083], [0.741, 10.341, 8.916], [4.076, 5.952, 7.471], [3.131, 4.404, 9.6], [3.697, 4.918, 5.108], [7.729, 6.584, 10.133], [10.305, 2.433, 4.992], [7.982, 3.284, 6.253], [0.573, 10.688, 3.861], [9.526, 1.249, 2.254], [5.56, 4.56, 10.997], [9.796, 6.574, 0.412], [5.385, 9.022, 2.647], [7.68, 10.244, 6.865], [1.197, 5.51, 7.761], [9.055, 6.909, 4.499], [8.9, 4.133, 10.554], [9.808, 8.708, 9.68], [6.193, 2.093, 3.544], [0.61, 7.083, 2.278], [3.104, 9.678, 7.631], [2.957, 2.618, 4.276], [1.214, 5.732, 10.937], [10.392, 4.02, 6.918], [8.235, 4.1, 3.221], [6.186, 5.151, 5.992], [2.327, 8.668, 4.105], [1.141, 0.259, 6.559], [7.296, 10.761, 1.849], [3.33, 10.398, 10.663], [0.875, 3.18, 9.006], [9.734, 1.45, 7.322], [5.029, 1.161, 9.596], [7.342, 9.42, 4.271], [9.903, 9.289, 5.342], [7.34, 9.219, 9.196], [4.884, 7.104, 4.933], [5.714, 4.42, 2.647], [5.09, 6.558, 1.781], [0.951, 7.678, 8.803], [3.368, 8.28, 1.183], [10.692, 7.104, 6.508], [2.201, 10.451, 2.011], [9.887, 5.925, 8.848], [9.478, 9.837, 0.998], [8.469, 0.648, 4.907], [7.373, 2.737, 1.303], [8.709, 1.125, 10.856], [4.127, 7.306, 9.827], [3.248, 4.639, 1.473], [0.203, 2.519, 0.35], [1.138, 8.957, 0.048], [3.34, 11.003, 4.337], [5.261, 2.679, 6.22], [2.05, 3.409, 6.594], [2.633, 1.011, 8.696]], "Si": [[2.118, 10.196, 3.645], [9.501, 2.724, 6.379], [8.764, 0.262, 1.227], [0.329, 8.966, 9.676], [4.678, 5.887, 5.959], [7.313, 10.691, 5.355], [0.164, 6.052, 1.153], [7.273, 8.872, 7.606], [9.069, 5.688, 10.229], [6.978, 9.4, 2.689], [6.909, 3.286, 2.729], [2.412, 3.917, 5.022], [0.846, 3.897, 7.594], [3.537, 0.909, 10.108], [11.018, 6.603, 7.967], [4.841, 4.95, 1.336], [4.978, 8.112, 1.331], [6.48, 3.675, 6.688], [2.472, 9.547, 0.744], [9.402, 7.824, 5.791], [1.961, 10.77, 7.825]], "Zr": [[8.143, 8.481, 10.914], [9.513, 3.025, 1.291], [4.639, 1.55, 4.585], [1.868, 3.641, 0.078], [10.474, 0.339, 5.37], [2.71, 6.262, 9.201]]}}, "run_times": ["melt and quench on the learned potential PET-MAD-S 1.6 (with VASP's single points, to correct its pressure), 6 runs (98 to 101 atoms): 4,847 to 8,104 s each on 4 vCPUs (AMD EPYC, Intel Xeon).", "r²SCAN+rVV10 relaxation in VASP, 6 runs (98 to 101 atoms): 480 to 1,494 s each on 16 vCPUs (AMD EPYC, Intel Xeon).", "r²SCAN response to a field in VASP, 4 runs (98 to 101 atoms): 1,104 to 2,788 s each on 16 vCPUs (AMD EPYC, Intel Xeon).", "r²SCAN+rVV10 force constants in VASP, 4 runs (98 to 101 atoms): 442 to 859 s each on 16 vCPUs (AMD EPYC, Intel Xeon).", "r²SCAN+rVV10 elastic constants in VASP, 6 runs (98 to 101 atoms): 809 to 1,252 s each on 16 vCPUs (AMD EPYC).", "HSE06 levels in VASP, 4 runs (98 to 101 atoms): 145 to 396 s each on 16 vCPUs (AMD EPYC).", "r²SCAN optical spectrum in VASP, 4 runs (98 to 101 atoms): 605 to 781 s each on 16 vCPUs (AMD EPYC, Intel Xeon)."]}